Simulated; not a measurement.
{"material": "amorphous Zr₆₈La₃₂ oxynitride with 29% N", "family": "amorphous high-κ oxides", "design": {"base": "Zr", "second": "La", "second_percent": 32, "third": null, "third_percent": 0, "fourth": null, "fourth_percent": 0, "nitrogen": 29}, "nominal_atomic_percent": {"La": 12.27, "N": 17.88, "O": 43.77, "Zr": 26.08}, "method": "One cell of this glass, which learned potentials quenched from the melt and DFT then relaxed. One cell's values scatter about the glass's. Springs kept the hot anions from pairing. So fast a quench leaves more disorder than a real glass has, and the composition may really crystallise or unmix. VASP then calculated the cells in r²SCAN+rVV10 at one k-point, without spin. A cell counts as relaxed if no force is over 0.15 eV/Å. A learned potential proposes how the ions follow a strain or a field, and directions in which it slides are pinned. That can leave one cell's modulus a fifth too high. The moduli are Voigt's averages, an upper bound. Neighbours are counted within 1.32 times the cation's usual distance to its three nearest anions, and their means are over the cations. The mean bond length averages each kind of bond's median. The formation energy is from the elements' crystals and molecules, whose runs had their own cutoff and k-meshes, with no correction. The electrons' responses are plain r²SCAN's. The spectrum is of independent electrons on a finer mesh, with the empty bands raised by HSE06's shift. Tauc's line is fitted where α is 30,000 to 200,000 per cm, and no gap is given where it ends well below the cells' lowest transitions. The index is at 633 nm, from ε∞ in a finite field, with that spectrum's dispersion.", "check_against_measurements": {"summary": "Against measurements on dense films and bulk glasses of oxides and oxynitrides, this method's mean error, and its root-mean-square error in a change, were: density 1% low and 5% (45 cases); Young's modulus 18% low and 21% (29 cases); index 1% high and 3% (34 cases); dielectric constant κ 3% low and 37% (76 cases); Tauc gap 13% low and 23% (31 cases, and 1 with no value). Over amorphous materials of all sorts, they were 1% high and 2% for 50 bond lengths, and 1% high and 13% for 53 coordination numbers. No formation energy or thermal conductivity was compared.", "properties": {"density": {"bar": "met", "least_change_taken_as_resolved": "12%"}, "Young's modulus": {"bar": "missed, with an error in a change of 21% (23% among films), against a bar of 11% and 64% for predicting no change", "least_change_taken_as_resolved": "26%"}, "refractive index": {"bar": "missed, with an error in a change of 4.1% among films, against a bar of 3.5% and 19% for predicting no change", "least_change_taken_as_resolved": "7%"}, "dielectric constant κ": {"bar": "missed, with an error in a change of 37% (45% among films), against a bar of 15% and 90% for predicting no change", "least_change_taken_as_resolved": "57%"}, "Tauc gap": {"bar": "missed, with an error in a change of 23%, against a bar of 9% and 39% for predicting no change", "least_change_taken_as_resolved": "26%"}, "mean bond length": {"bar": "missed, with an error in a change of 2.7% among films, against a bar of 2% and 22% for predicting no change", "least_change_taken_as_resolved": "4%"}, "mean coordination number": {"bar": "missed, with an error in a change of 13% (15% among films), against a bar of 10% and 69% for predicting no change", "least_change_taken_as_resolved": "17%"}}}, "known_limit": "In the comparison with measurements, five of nine films with much La or Zr had a calculated κ of 1.6 to 1.8 times the measured one, though two of LaLuO₃ had a third too little. So a rise in κ that comes from adding either may not be real.", "atoms_in_the_cell": {"La": 12, "N": 18, "O": 43, "Zr": 26}, "density_g_per_cm3": 5.789, "youngs_modulus_gpa": 103.976, "mean_coordination": 6.158, "mean_bond_length_angstrom": 2.269, "formation_energy_ev_per_atom": -3.03, "static_dielectric_constant": 27.618, "refractive_index": 2.383, "tauc_gap_ev": 3.15, "bulk_modulus_gpa": 94.907, "shear_modulus_gpa": 39.462, "electronic_dielectric_constant": 5.34, "hse06_gap_between_levels_at_gamma_ev": 3.267, "failures": [], "structure_from_the_learned_potential": {"cubic_cell_side_angstrom": 11.276, "positions_angstrom": {"La": [[10.937, 10.382, 2.314], [8.167, 8.255, 0.157], [9.037, 1.207, 10.587], [3.874, 3.934, 7.293], [7.828, 4.101, 8.032], [9.091, 1.78, 4.583], [4.469, 8.47, 2.279], [7.327, 0.356, 7.397], [2.417, 4.552, 10.787], [5.869, 5.553, 10.936], [3.688, 4.628, 3.37], [1.621, 1.258, 4.853]], "N": [[9.729, 3.058, 0.827], [11.098, 1.423, 3.198], [3.294, 2.246, 3.288], [4.673, 9.155, 6.795], [1.409, 5.566, 8.321], [4.645, 11.204, 3.079], [3.596, 9.125, 9.375], [5.068, 6.537, 3.998], [8.287, 4.632, 2.78], [1.177, 10.586, 9.255], [0.244, 5.652, 0.112], [1.438, 10.765, 6.521], [1.928, 2.481, 0.539], [9.558, 7.605, 9.243], [10.284, 6.086, 6.147], [10.213, 8.763, 4.569], [7.65, 9.002, 6.776], [3.754, 0.629, 9.397]], "O": [[2.047, 7.714, 6.618], [9.368, 10.903, 8.748], [5.932, 2.562, 8.013], [1.422, 8.511, 1.331], [9.918, 9.949, 11.273], [4.994, 3.56, 5.311], [3.811, 10.073, 0.64], [11.106, 1.624, 9.056], [8.04, 7.29, 4.279], [7.06, 3.213, 10.672], [3.981, 0.643, 5.887], [8.585, 10.85, 3.23], [10.043, 7.121, 2.017], [8.39, 2.421, 6.77], [7.793, 1.09, 1.123], [0.919, 6.923, 4.136], [6.62, 0.355, 9.725], [2.07, 2.905, 8.81], [6.372, 9.333, 3.721], [3.443, 8.814, 4.372], [9.298, 11.153, 5.914], [6.374, 7.194, 1.436], [4.544, 6.498, 7.568], [11.053, 1.873, 6.37], [8.257, 5.877, 11.143], [10.74, 9.112, 7.273], [1.537, 11.24, 0.632], [3.727, 6.507, 10.318], [0.057, 4.726, 2.673], [4.499, 3.944, 9.799], [10.092, 4.331, 8.781], [6.744, 2.01, 3.246], [5.75, 4.497, 1.767], [1.032, 7.937, 9.772], [5.012, 1.442, 0.65], [6.421, 9.894, 0.854], [1.268, 10.333, 3.851], [6.572, 0.249, 5.201], [6.384, 8.58, 9.767], [7.423, 6.41, 7.682], [3.039, 5.509, 5.477], [2.798, 5.91, 1.649], [1.408, 3.781, 6.189]], "Zr": [[3.995, 7.28, 5.591], [8.255, 9.482, 4.777], [10.018, 6.764, 4.132], [0.91, 9.081, 5.359], [0.247, 2.836, 1.836], [5.204, 10.242, 10.42], [6.828, 6.128, 3.074], [0.307, 3.268, 7.858], [5.021, 1.793, 4.416], [2.09, 9.496, 10.903], [5.365, 2.095, 9.932], [10.862, 0.088, 7.33], [11.001, 6.11, 9.505], [1.686, 1.245, 10.068], [3.369, 0.929, 1.64], [6.15, 8.033, 7.835], [9.626, 5.121, 1.173], [10.658, 9.347, 9.431], [0.96, 6.636, 1.881], [1.095, 5.824, 6.164], [4.921, 10.223, 5.018], [7.36, 3.1, 1.597], [2.849, 7.252, 8.719], [3.078, 10.56, 7.895], [9.203, 7.608, 7.187], [6.684, 11.192, 2.407]]}}, "structure_relaxed_by_dft": {"cubic_cell_side_angstrom": 11.261, "positions_angstrom": {"La": [[10.899, 10.378, 2.309], [8.169, 8.261, 0.184], [9.018, 1.203, 10.56], [3.836, 3.924, 7.275], [7.808, 4.11, 8.078], [9.09, 1.788, 4.579], [4.469, 8.42, 2.261], [7.319, 0.373, 7.38], [2.435, 4.586, 10.771], [5.87, 5.566, 10.914], [3.681, 4.603, 3.32], [1.614, 1.252, 4.847]], "N": [[9.774, 3.044, 0.793], [11.081, 1.44, 3.209], [3.295, 2.231, 3.309], [4.621, 9.162, 6.813], [1.422, 5.565, 8.315], [4.627, 11.174, 3.096], [3.591, 9.132, 9.375], [5.081, 6.495, 3.997], [8.317, 4.593, 2.778], [1.141, 10.602, 9.235], [0.265, 5.674, 0.112], [1.435, 10.749, 6.514], [1.988, 2.507, 0.574], [9.531, 7.606, 9.222], [10.278, 6.069, 6.157], [10.181, 8.727, 4.573], [7.604, 8.999, 6.762], [3.713, 0.668, 9.391]], "O": [[2.039, 7.683, 6.596], [9.337, 10.902, 8.72], [5.922, 2.506, 7.999], [1.332, 8.556, 1.315], [9.892, 9.957, 11.256], [4.963, 3.554, 5.302], [3.766, 10.039, 0.658], [11.078, 1.644, 9.035], [8.025, 7.252, 4.317], [7.051, 3.197, 10.658], [3.999, 0.635, 5.93], [8.585, 10.809, 3.191], [9.997, 7.089, 2.009], [8.44, 2.441, 6.824], [7.807, 1.094, 1.136], [0.886, 6.945, 4.113], [6.595, 0.33, 9.69], [2.028, 2.945, 8.831], [6.373, 9.306, 3.715], [3.47, 8.766, 4.351], [9.305, 11.137, 5.894], [6.395, 7.155, 1.455], [4.539, 6.473, 7.523], [11.05, 1.881, 6.346], [8.269, 5.841, 11.097], [10.717, 9.104, 7.257], [1.526, 0.001, 0.63], [3.753, 6.505, 10.267], [0.112, 4.72, 2.672], [4.504, 3.94, 9.766], [10.069, 4.359, 8.8], [6.728, 2.015, 3.248], [5.733, 4.457, 1.749], [1.026, 7.946, 9.748], [5.045, 1.272, 0.627], [6.401, 9.845, 0.881], [1.267, 10.305, 3.853], [6.593, 0.235, 5.164], [6.372, 8.564, 9.783], [7.394, 6.406, 7.686], [2.998, 5.501, 5.385], [2.825, 6.022, 1.658], [1.466, 3.757, 6.224]], "Zr": [[4.005, 7.227, 5.567], [8.24, 9.479, 4.766], [9.989, 6.714, 4.117], [0.884, 9.051, 5.348], [0.282, 2.841, 1.847], [5.194, 10.239, 10.452], [6.843, 6.087, 3.095], [0.273, 3.279, 7.855], [5.01, 1.78, 4.443], [2.054, 9.503, 10.871], [5.354, 2.085, 9.907], [10.854, 0.112, 7.332], [10.995, 6.132, 9.482], [1.7, 1.274, 10.06], [3.364, 0.89, 1.646], [6.12, 8.035, 7.848], [9.642, 5.1, 1.112], [10.62, 9.353, 9.396], [0.956, 6.681, 1.894], [1.096, 5.804, 6.157], [4.922, 10.179, 5.011], [7.356, 3.094, 1.605], [2.839, 7.282, 8.688], [3.082, 10.572, 7.848], [9.163, 7.595, 7.161], [6.668, 11.183, 2.403]]}}, "run_times": ["melt and quench on the learned potential PET-MAD-S 1.6 (with VASP's single points, to correct its pressure), 6 runs (99 to 102 atoms): 6,234 to 9,965 s each on 4 vCPUs (AMD EPYC).", "r²SCAN+rVV10 relaxation in VASP, 6 runs (99 to 102 atoms): 505 to 1,057 s each on 16 vCPUs (AMD EPYC, Intel Xeon).", "r²SCAN response to a field in VASP, 4 runs (99 atoms): 2,167 to 4,579 s each on 16 vCPUs (AMD EPYC, Intel Xeon).", "r²SCAN+rVV10 force constants in VASP, 4 runs (99 atoms): 617 to 1,256 s each on 16 vCPUs (AMD EPYC, Intel Xeon).", "r²SCAN+rVV10 elastic constants in VASP, 6 runs (99 to 102 atoms): 1,134 to 2,799 s each on 16 vCPUs (AMD EPYC).", "HSE06 levels in VASP, 4 runs (99 atoms): 393 to 650 s each on 16 vCPUs (AMD EPYC, Intel Xeon).", "r²SCAN optical spectrum in VASP, 4 runs (99 atoms): 1,214 to 1,854 s each on 16 vCPUs (AMD EPYC, Intel Xeon)."]}